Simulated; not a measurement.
{"formula": "Nb5Ni", "space_group": "Cmmm", "property": "relaxed structure and formation energy", "method": {"name": "r²SCAN", "program": "dft", "known_error": "On alloys and other crystals with few anions or none in our tests, it missed measured formation enthalpies by 0.05 eV per atom and volumes by 1.5% on average. Its competing phases and elements may have used any of our builds. Put on one zero, their energies agreed within 0.13 meV per atom in nine of ten, but about one magnetic run in fifty ended in another state."}, "notes": ["A learned potential took the relaxation's first steps, and DFT finished it. No distortion of lower symmetry was looked for, except any that an order of spins or orbitals brings, so the crystal may be unstable against one.", "The hull is built from a list of measured and predicted phases of these elements, in the same method. Most of those were relaxed by a learned potential and then loosely by DFT, which in a few left the potential's cell as it was.", "In our tests the cohesive energies of 22 transition metals missed by 0.4 eV per atom on average, and a compound carries its elements' errors in proportion.", "The states at the Fermi level are averaged over about 0.1 eV.", "A label such as Nb1 counts that element's sites, in the structure's order.", "The formation energy is relative to bcc Nb and ferromagnetic fcc Ni."], "values": {"formation_energy_eV_per_atom": 0.026, "energy_above_hull_meV_per_atom": 110, "cohesive_energy_eV_per_atom": 6.11, "band_gap_eV": 0.0, "states_at_fermi_level_per_eV_per_atom": 0.8, "unenhanced_sommerfeld_coefficient_mJ_per_K2_per_mol_of_atoms": 1.89, "density_g_per_cm3": 8.59, "volume_Å3_per_atom": 16.85, "magnetic_order": "none", "dimensions_of_bonding": 3, "is_polar": false, "nearest_neighbours_Å": {"Nb–Nb": 2.77, "Nb–Ni": 2.77}, "neighbours": {"Nb1": "10 Nb (4 at 2.77, 4 at 2.78 and 2 at 3.34 Å) and 4 Ni at 3.20 Å", "Nb2": "2 Ni at 2.77 Å and 12 Nb at 2.78 to 3.34 Å", "Nb3": "11 Nb at 2.77 to 3.20 Å and 2 Ni at 2.77 Å", "Ni": "12 Nb (8 at 2.77 and 4 at 3.20 Å)"}, "lowest_mixture_of_other_formulas": [{"formula": "Nb2Ni", "space_group": "I4/mcm", "share_of_atoms": 0.5, "formation_energy_eV_per_atom": -0.169, "structure_is_by_analogy": true}, {"formula": "Nb", "share_of_atoms": 0.5}], "energy_above_that_mixture_meV_per_atom": 110}, "measured": ["Measured on Nb5Ni (Fd-3m): volume 16.44 Å³/atom (diffraction)."], "structure": {"cell": {"a": 4.523, "b": 9.904, "c": 4.515}, "sites": [["Nb", "2a", 0, 0, 0], ["Nb", "4i", 0, 0.3375, 0], ["Nb", "4j", 0, 0.1613, 0.5], ["Ni", "2c", 0.5, 0, 0.5]], "relaxed_in": "r²SCAN", "before_relaxation": {"source": "a calculated one from the Alexandria database", "space_group": "Cmmm", "cell": {"a": 4.569, "b": 9.927, "c": 4.553}, "sites": [["Nb", "2a", 0, 0, 0], ["Nb", "4i", 0, 0.3375, 0], ["Nb", "4j", 0, 0.163, 0.5], ["Ni", "2c", 0.5, 0, 0.5]]}}, "notes_on_the_results": {"notes": ["Another structure of this formula, one from Alexandria in space group Cmmm too but with its atoms arranged differently, lies 29 meV per atom below the crystal. That structure has a formation energy of −0.003 eV per atom and 16.8 Å³ per atom, and is listed with 6 atoms in its primitive cell. On its own mesh of k-points, that structure's gap is zero in r²SCAN.", "No lower state came from starting with parallel or opposed spins."]}, "run_times": {"relaxation_and_ground_state": ["The learned potential PET-OMat, first guess at the structure, which DFT may not use (6 atoms): 8 s on 4 vCPUs (Intel Xeon).", "r²SCAN single point, 18 runs: from 6 s (6 atoms, 320 k-points, light settings) to 55 s (12 atoms, 160 k-points, spin-polarised, light settings) on 4 vCPUs (Intel Xeon), summing to 5.8 min.", "r²SCAN single point, 2 runs (12 atoms, 192 k-points, spin-polarised, light settings): 11 to 30 s each on 16 vCPUs.", "r²SCAN relaxation (6 atoms, 420 k-points, 5 steps): 26 s on 4 vCPUs (Intel Xeon).", "r²SCAN single point with band energies (6 atoms, 432 k-points, bands at 347 k-points): 9 s on 16 vCPUs (AMD EPYC).", "Together these used 39 vCPU-minutes."]}}